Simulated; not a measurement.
{"formula": "MgMn2O4", "space_group": "I4_1/amd", "property": "surface energy and band edges", "of": {"face": "(1 1 0)", "terminations": ["half a plane of Mg, with 2 O at 0.91 Å beneath it as cut", "half a plane of Mg, with 2 O at 0.91 Å beneath it as cut"], "pattern": "1 of 2 that end so"}, "method": {"name": "r²SCAN+U (U = 1.7 eV on Mn) on a slab", "program": "dft"}, "notes": ["The cut leaves half of one plane on each side, and a face that ends in a whole plane can have very different values.", "The cut breaks 10.5 Mn–O (1.92 Å) and 5.3 Mg–O (1.98 Å) bonds per nm², for the two new faces together.", "The slab's two sides end in the same planes, but their atoms may lie differently, so its energy and stress are their means, and any pair of numbers has one for each.", "In the slab, the orbitals that have a U started from the crystal's own filling. The free atoms were slightly shaken. The outer ions' other fillings weren't searched, and one may lie lower.", "The slab is bare and stoichiometric. A learned potential (PET-OMat) chose its cut and starting positions, from which r²SCAN+U relaxed it.", "The remaining notes are on the crystal's structure and ground state.", "In our tests on oxides, the gap in r²SCAN with a U missed measured ones by 0.5 eV on average, and was about as often too wide as too narrow.", "r²SCAN+U can choose the wrong magnetic order, or give one to a crystal that really has none."], "caution": "Some of these results are doubtful; see the notes after them.", "structure": {"origin_choice": 2, "cell": {"a": 5.727, "c": 9.332}, "sites": [["Mg", "4a", 0, 0.75, 0.125], ["Mn", "8d", 0, 0, 0.5], ["O", "16h", 0, 0.0243, 0.2538]], "relaxed_in": "r²SCAN+U (U = 1.7 eV on Mn)", "starting_structure": "a measured one from the Crystallography Open Database", "slab": {"atoms": 84, "thickness_A": 12.1, "surface_cell": {"a": 8.13, "b": 9.33, "gamma": 90.0}}}, "values": {"mean_surface_energy_J_per_m2": null, "ionisation_energy_eV": null, "electron_affinity_eV": null}, "ground_state": {"method": "r²SCAN+U", "program": "dft", "energy_above_hull_meV_per_atom": 0, "magnetic_order": "antiferromagnetic"}, "notes_on_the_results": {"notes": ["The slab, or the cell that it's set against, may not have kept the crystal's state of spins and orbitals, since the slab has under a quarter of that cell's gap. So its figures are unreliable, and none is given as a value.", "The remaining notes are on the crystal's structure and ground state.", "In its magnetic order, a distortion strains the crystal by up to 0.3%, which is averaged out in the structure that is given."], "on_the_method": {"known_error": "None applies, since it gives no value."}}, "run_times": {"this_property": ["The learned potential PET-OMat, first guess at the structure, which DFT may not use (14 atoms): 7 s on 4 vCPUs (Intel Xeon).", "The learned potential PET-OMat, screening and relaxations of candidate slabs, 3 runs (at most 96 atoms): from 77 s (1 face) to 5.8 min (13 faces) on 16 vCPUs, summing to 11 min.", "r²SCAN+U relaxation in a fixed cell, 14 runs (spin-polarised): from 17 s (14 atoms, 72 k-points, 5 steps) to 10 min (84 atoms, 28 k-points, cell with vacuum, 6 steps) on 16 vCPUs (AMD EPYC), summing to 48 min.", "r²SCAN+U single point, 23 runs (spin-polarised): from 15 s (28 atoms, 54 k-points) to 13 min (70 atoms, 81 k-points, cell with vacuum) on 16 vCPUs (AMD EPYC), summing to 72 min.", "r²SCAN+U single point, 2 runs (14 atoms, spin-polarised): 20 s (72 k-points) and 24 s (96 k-points) on 4 vCPUs (AMD EPYC).", "r²SCAN+U single point, 3 runs (spin-polarised, cell with vacuum): from 6.6 min (84 atoms, 60 k-points) to 66 min (140 atoms, 45 k-points) on 32 vCPUs (AMD EPYC), summing to 79 min.", "r²SCAN+U single point with band energies, 3 runs (spin-polarised, cell with vacuum): from 10 min (140 atoms, 9 k-points, bands at 20 k-points) to 13 min (84 atoms, 60 k-points, bands at 22 k-points) on 16 vCPUs (AMD EPYC), summing to 35 min.", "r²SCAN+U single point with band energies (14 atoms, 4×4×4 k-mesh, bands at 1 k-point, spin-polarised): 13 s on 4 vCPUs (AMD EPYC).", "HSE06 single point with band energies (14 atoms, 4×4×4 k-mesh, bands at 4 k-points, spin-polarised): 1.9 min on 16 vCPUs (Intel Xeon).", "HSE06 single point, 2 runs (84 atoms, spin-polarised, cell with vacuum): 69 min (4 k-points) and 1.7 h (6 k-points) on 32 vCPUs (AMD EPYC).", "HSE06 single point, unfinished (56 atoms, 8 k-points, spin-polarised, cell with vacuum): 10 h on 16 vCPUs (AMD EPYC).", "Together these used 338 vCPU-hours.", "These runs were for 6 cuts of its faces together."]}}